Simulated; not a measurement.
{"series": "Loss of PH3 from MCp(CO)(PH3) as a neutral molecule, in the gas", "what_changes": "the central atom, M", "about": "These values are gathered from the members' own records, and the series may have further members that aren't given here. A pair of members is compared in the methods that have both. The methods disagree on it if two put it in opposite orders, each by more than any stated margin, and it's otherwise too close to tell if one is within that margin. Signs are counted likewise. A percentage is null where the mean size is within the margin. Agreement between methods doesn't show that they're right.", "quantities": [{"quantity": "the reaction's enthalpy at 298 K, in kJ/mol", "methods_and_checks": ["Single points, in Gaussian bases, on PBE0-D3(BJ) structures, with shared vibrational and spin–orbit terms. CCSD(T) is in a triple-zeta basis, with MP2's correction to quadruple zeta. A member may never have been made. The check that follows covers only the members that are marked as within it. On 25 measured binding enthalpies of neutral ligands (mostly CO on transition metals, and amines and ethers on group 13), ωB97M-V is off by a mean of 13 kJ/mol (12%), and misses the marks that were set beforehand."], "members": [{"member": "CoCp(CO)(PH3)", "note": "It's within the check. ωB97M-V's reaction energy is 61 kJ/mol below CCSD(T)'s 146 (both electronic), so the main value is unsure. CCSD(T) is unsure for CoCp(CO)(PH3), whose T1 diagnostic is 0.045. CCSD(T) is unsure for CoCp(CO), whose T1 diagnostic is 0.040. Its own record has more doubts.", "ωB97M-V": 73.5, "PBE0-D3(BJ)": 83.8, "r²SCAN-D4": 126.7, "ωB97M(2)": 256.2, "CCSD(T)": 134.6}, {"member": "RhCp(CO)(PH3)", "note": "The DFT code warned of RhCp(CO) in r²SCAN-D4 (changed spin), so that method's value is less sure. In ωB97M-V the triplet of RhCp(CO) is only 9 kJ/mol higher, which is too little to be sure of its spin.", "ωB97M-V": 188.9, "PBE0-D3(BJ)": 204.1, "r²SCAN-D4": 207.1, "ωB97M(2)": 213.0, "CCSD(T)": 204.3}, {"member": "IrCp(CO)(PH3)", "note": "In ωB97M-V the broken-symmetry singlet (a mixture of spins, with ⟨S²⟩ = 0.63 in ωB97M-V) of IrCp(CO) is only 8 kJ/mol higher, which is too little to be sure of its spin.", "ωB97M-V": 237.1, "PBE0-D3(BJ)": 248.0, "r²SCAN-D4": 238.0, "ωB97M(2)": 262.2, "CCSD(T)": 251.0}], "agreement": {"margin": 4.0, "all methods": {"on_each_member's_sign": {"agree": 3, "disagree": 0}, "on_each_pair's_order": {"agree": 2, "disagree": 1}}, "PBE0-D3(BJ) against ωB97M-V": {"on_each_member's_sign": {"agree": 3, "disagree": 0}, "on_each_pair's_order": {"agree": 3, "disagree": 0}, "mean_difference": 12.1, "mean_absolute_difference_as_percent_of_the_mean_size": 7.3, "mean_absolute_difference_in_changes_between_members_as_percent_of_their_mean_size": 3.0}, "r²SCAN-D4 against ωB97M-V": {"on_each_member's_sign": {"agree": 3, "disagree": 0}, "on_each_pair's_order": {"agree": 3, "disagree": 0}, "mean_difference": 24.1, "mean_absolute_difference_as_percent_of_the_mean_size": 14.5, "mean_absolute_difference_in_changes_between_members_as_percent_of_their_mean_size": 32.0}, "ωB97M(2) against ωB97M-V": {"on_each_member's_sign": {"agree": 3, "disagree": 0}, "on_each_pair's_order": {"agree": 2, "disagree": 1}, "mean_difference": 77.3, "mean_absolute_difference_as_percent_of_the_mean_size": 46.4, "mean_absolute_difference_in_changes_between_members_as_percent_of_their_mean_size": 96.9}, "CCSD(T) against ωB97M-V": {"on_each_member's_sign": {"agree": 3, "disagree": 0}, "on_each_pair's_order": {"agree": 3, "disagree": 0}, "mean_difference": 30.1, "mean_absolute_difference_as_percent_of_the_mean_size": 18.1, "mean_absolute_difference_in_changes_between_members_as_percent_of_their_mean_size": 28.9}}}, {"quantity": "the length of the bond that breaks, in Å", "methods_and_checks": ["Relaxed in PBE0-D3(BJ), in the DFT code. On 33 measured gas-phase bond lengths, PBE0-D3(BJ) is off by a mean of 0.009 Å (0.5%), and passes the marks that were set beforehand."], "members": [{"member": "CoCp(CO)(PH3)", "PBE0-D3(BJ)": 2.092}, {"member": "RhCp(CO)(PH3)", "PBE0-D3(BJ)": 2.203}, {"member": "IrCp(CO)(PH3)", "PBE0-D3(BJ)": 2.2}]}]}